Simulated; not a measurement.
{"formula": "ErTmAg2S4", "space_group": "P2/m", "property": "relaxed structure and formation energy", "method": {"name": "r²SCAN+rVV10", "program": "our DFT code"}, "notes": ["A learned potential took the relaxation's first steps, and DFT finished it. No distortion of lower symmetry was looked for, except any that an order of spins or orbitals brings, so the crystal may be unstable against one.", "The hull is built from a list of measured and predicted phases of these elements, in the same method. Most of those were relaxed by a learned potential and then loosely by DFT, which in a few left the potential's cell as it was.", "A label such as Ag1 counts that element's sites, in the structure's order.", "Our list of phases has no other structure of this formula, so none was compared.", "Er and Tm are calculated as trivalent, with their 4f electrons held in the core, so those moments and levels are left out. Their PAW files are pslibrary's, regenerated with an added f projector that was set by agreement with VASP.", "Holding 4f in the core leaves false steps in formation energy from one lanthanide to the next. The energy above the hull mostly cancels these steps. A frozen 4f shell overstates the lanthanides' contraction. In our r²SCAN tests against measured cells, insulators' volumes were typically 2% too large with Pr or Nd and 1 to 2% too small with Dy to Tm, against 0.5% too large with Y, La or Lu. Tm's empty 4f level may really lie below the conduction band, and narrow the gap.", "r²SCAN+rVV10 puts Cu's and Ag's filled d levels too high, so such a compound's gap is typically 0.6 to 1.1 eV too narrow, and can close."], "caution": "Some of these results are doubtful; see the notes after them.", "structure": {"cell": {"a": 6.819, "b": 3.937, "c": 6.543, "beta": 110.32}, "sites": [["Ag", "1a", 0, 0, 0], ["Ag", "1e", 0.5, 0.5, 0], ["Er", "1f", 0, 0.5, 0.5], ["Tm", "1g", 0.5, 0, 0.5], ["S", "2n", 0.255, -0.5, 0.2617], ["S", "2m", 0.2472, 0, 0.7387]], "relaxed_in": "r²SCAN+rVV10", "before_relaxation": {"source": "a calculated one from the Alexandria database", "space_group": "P2/m", "cell": {"a": 6.997, "b": 4.018, "c": 7.772, "beta": 104.59}, "sites": [["Ag", "1a", 0, 0, 0], ["Ag", "1e", 0.5, 0.5, 0], ["Er", "1f", 0, 0.5, 0.5], ["Tm", "1g", 0.5, 0, 0.5], ["S", "2m", 0.1169, 0, 0.3131], ["S", "2n", 0.3855, 0.5, 0.6865]]}}, "values": {"formation_energy_eV_per_atom": -1.549, "energy_above_hull_meV_per_atom": 23, "band_gap_eV": 2.36, "gap_is_direct": false, "least_direct_gap_eV": 2.44, "density_g_per_cm3": 6.86, "volume_Å3_per_atom": 20.59, "magnetic_order_without_4f_moments": "none", "dimensions_of_bonding": 3, "is_polar": false, "nearest_neighbours_Å": {"Tm–S": 2.7, "Er–S": 2.71, "Ag–S": 2.78}, "neighbours": {"Ag1": "6 S at 2.79 Å [AgS₆ octahedron]", "Ag2": "6 S at 2.78 Å [AgS₆ octahedron]", "Er": "6 S at 2.71 Å [ErS₆ octahedron, angles 86 to 94°]", "Tm": "6 S at 2.70 Å [TmS₆ octahedron, angles 86 to 94°]", "S1": "2 Tm at 2.70 Å, 1 Er at 2.71 Å and 3 Ag (1 at 2.78 and 2 at 2.79 Å)", "S2": "1 Tm at 2.70 Å, 2 Er at 2.71 Å and 3 Ag (2 at 2.78 and 1 at 2.79 Å)"}, "shortest_distances_of_other_pairs_Å": {"Ag–Er": 3.82, "Ag–Tm": 3.82, "Ag–Ag": 3.94, "Er–Er": 3.94, "Er–Tm": 3.94, "Tm–Tm": 3.94}, "lowest_mixture_of_other_formulas": [{"formula": "ErAgS2", "space_group": "P2_12_12_1", "share_of_atoms": 0.5, "formation_energy_eV_per_atom": -1.571}, {"formula": "TmAgS2", "space_group": "Pnma", "share_of_atoms": 0.5, "formation_energy_eV_per_atom": -1.573, "structure_is_by_analogy": true}], "energy_above_that_mixture_meV_per_atom": 23}, "notes_on_the_results": {"notes": ["The crystal's relaxation moved far from the starting structure.", "Through its 6 S, Ag1 shares edges with 6 Ag, 4 Er and 2 Tm, and corners with 6 Tm. Through its 6 S, Ag2 shares edges with 6 Ag, 2 Er and 4 Tm, and corners with 6 Er. Through its 6 S, Er shares edges with 6 Ag, 2 Er and 4 Tm, and corners with 6 Ag. Through its 6 S, Tm shares edges with 6 Ag, 4 Er and 2 Tm, and corners with 6 Ag.", "The formation energy is relative to fcc Ag, hcp Er (taken without spin, though weak 5d moments would lower that metal by about 20 meV per atom in r²SCAN with 4f frozen), hcp Tm (taken without spin, though weak 5d moments would lower that metal by about 25 meV per atom in r²SCAN with 4f frozen) and orthorhombic S₈.", "No moments survive from a start with parallel spins.", "The band gap is indirect, from the zone-boundary point k = (0.5, 0, 0) to the zone-boundary point k = (0.5, 0.5, −0.5). The least direct gap lies at the zone-boundary point k = (0, 0, 0.5). Here k is in the reciprocal axes of the conventional cell."], "on_the_method": {"known_error": "On compounds with a large volume per atom in our tests, it missed measured formation enthalpies by 0.06 eV per atom and volumes by 1.7% on average. Its competing phases and elements may have used any of our builds. Put on one zero, their energies agreed within 0.13 meV per atom in nine of ten, but about one magnetic run in fifty ended in another state."}}, "run_times": {"relaxation_and_ground_state": ["The learned potential PET-OMat, first guess at the structure, which DFT may not use (8 atoms): 10 s on 4 vCPUs (AMD EPYC).", "Our DFT code, r²SCAN+rVV10 single point, 2 runs (8 atoms): 25 s (48 k-points, spin-polarised) and 25 s (240 k-points) on 4 vCPUs (Intel Xeon).", "Our DFT code, r²SCAN+rVV10 relaxation, 2 runs (8 atoms): 13 s (54 k-points, 3 steps) and 49 s (48 k-points, 15 steps) on 4 vCPUs (Intel Xeon).", "Our DFT code, r²SCAN+rVV10 single point with band energies (8 atoms, 54 k-points, bands at 137 k-points): 12 s on 16 vCPUs (Intel Xeon).", "Our DFT code, r²SCAN+rVV10 single point with band energies, 3 runs (8 atoms, 54 k-points): from 9 s (bands at 15 k-points) to 24 s (bands at 76 k-points) on 4 vCPUs (Intel Xeon), summing to 42 s.", "Together these used 14 vCPU-minutes."]}}